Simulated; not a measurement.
{"formula": "Sc5CoAu2", "space_group": "Pbam", "property": "optical response and colour of a metal", "method": {"name": "r²SCAN", "program": "dft", "known_error": "In our tests on 21 metals, its reflectance near 633 nm missed the measured one by 4 percentage points in the median, but by 19 to 28 in copper, TiN and AuAl₂, and in an earlier test by 38 in VN."}, "notes": ["The spectrum is that of independent particles, without local fields or spin–orbit coupling. The free electrons' damping isn't calculated, but taken as 0.1 eV. The transitions between bands are smeared by 0.1 eV, and their lifetimes, which would smooth peaks and dips, are left out.", "A reflectance is a flat surface's at normal incidence, and the colour is that of its mirror reflection in daylight. They and ε are means over polarisations. The film is free-standing and has that mean ε, and the sunlight is AM1.5G. The sphere is far smaller than the wavelength, and a value for a range is a mean over photon energy.", "r²SCAN puts the filled d bands of Au too high, so any transitions from them begin too low, in a true metal by some tenths of an eV.", "The lowest plasmon is taken as the first energy at which ε₁ rises through zero with an ε₂ under 2, or under 5 if that zero is sharp. The strongest peak of energy loss can lie far higher. Over 8 eV ε₁ often grazes zero, so the plasmon can be many eV wide, and another zero could have counted. Its energy hasn't been tested against measurement.", "The remaining notes are on the crystal's structure and ground state.", "r²SCAN puts the magnetic metals Cr, Fe and Co too low in energy beside many of their compounds, so one that has been made can seem unstable, most of all where that element is among its competing phases."], "values": {"unscreened_plasma_energy_of_free_electrons_eV": 2.2, "least_unscreened_plasma_energy_over_polarisations_eV": 1.61, "polarisation_of_plasmon_and_onset": "along c", "lowest_plasmon_eV": 12.69, "interband_onset_eV": null, "reflectance_percent": {"450 nm": 46, "550 nm": 50, "633 nm": 52, "650 nm": 52}, "permittivity_at_633_nm": {"ε1": 0.25, "ε2": 18}, "interband_ε2": {"0.5 eV": 70, "0.75 eV": 41, "1 eV": 30, "1.25 eV": 23, "1.5 eV": 21, "2 eV": 18, "3 eV": 12, "5 eV": 5.6}, "colour_CIELAB": {"L*": 76, "a*": 1, "b*": 4, "C*": 4}, "sunlight_absorbed_by_an_opaque_piece_percent": 46, "daylight_through_a_10_nm_film_percent": 27, "width_of_hyperbolic_range_eV": 0.0, "absorption_of_a_small_sphere_in_water_um2_per_um3": {"400 to 700 nm": 17, "700 to 1350 nm": 6.3}, "mean_interband_ε2_from_800_to_2500_nm": 34}, "structure": {"cell": {"a": 6.634, "b": 10.607, "c": 4.515}, "sites": [["Sc", "2a", 0, 0, 0], ["Sc", "4g", 0.1378, 0.2989, 0], ["Sc", "4h", 0.1805, 0.5836, 0.5], ["Co", "2c", 0, 0.5, 0], ["Au", "4h", 0.082, 0.8424, 0.5]], "relaxed_in": "r²SCAN", "starting_structure": "a calculated one from the Alexandria database"}, "ground_state": {"method": "r²SCAN", "program": "dft", "energy_above_hull_meV_per_atom": 71, "magnetic_order": "none"}, "notes_on_the_results": {"notes": ["The free electrons' plasma energy is 2.20 eV (2.1 along a, 1.6 along b and 2.7 along c). The plasmon is given for light polarised along c, where the crystal conducts best. That polarisation's ε₁ first rises through zero at 1.71 eV, but with an ε₂ of 13 that is too damped to count as a plasmon. The lowest zero that is sharp, or has little loss, is the plasmon at 12.69 eV.", "Up to 8 eV, the mean ε₂ of the transitions between bands has a local peak of 7.4 at 6.0 eV. For light polarised along c, the ε₂ of the transitions between bands is already over 1 at 0.3 eV, the lowest energy that is looked at, so no onset is given. A clear window, in which it stays under 1 just above the plasmon, is looked for only where the plasmon lies under 5 eV.", "At 633 nm, by axis, ε is 3.3 + 20i along a, −3.9 + 22i along b and 1.4 + 14i along c. Depending on the polarisation, it reflects 51% along a, 59% along b and 45% along c, a contrast of 13 points by the unrounded values.", "The absorption of a small sphere of it in water has no strong, clear peak between 0.5 and 5 eV, but rises to 70 μm² per μm³ by 5 eV. The sphere's plasmon needs ε₁ near −3.5 and a small ε₂.", "From 1.73 eV to 3.53 eV, ε₁ is negative for one polarisation and positive for another, and that is the widest of several such stretches. But to count as hyperbolic it has to be larger in size than ε₂ in both, and no such range is 0.05 eV wide. Within that stretch it comes nearest at 3.13 eV, where ε is −2.2 + 10i along a, −1.8 + 13i along b and 2.2 + 11i along c."]}, "run_times": {"this_property": ["r²SCAN single point with independent-particle optics (16 atoms, 210 k-points, 105-point k-mesh for the optics, 264 bands, k·p interpolation between the k-points): 56 s on 16 vCPUs (AMD EPYC)."]}}